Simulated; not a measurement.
{"material": "amorphous Ca₀.₇Si₀.₃O₀.₉₅N₀.₂₄ on GaN", "family": "amorphous insulators on GaN and silicon carbide", "design": {"channel": "GaN", "host": "Ca", "guest": "Si", "share": 0.3, "nitrogen": 0.2}, "what": "one cell of amorphous Ca₀.₇Si₀.₃O₀.₉₅N₀.₂₄", "formula": "Ca37N12O51Si16", "method": "Quenched from the melt with the learned potential PET-MAD, which also gave the vibrations, and relaxed with its cell in r²SCAN (our DFT code). The gap with vibrations is from one snapshot, so its difference from the gap at rest is noisy. A gap is at Γ. It passes over one filled level for every 20 anions, and up to as many empty ones that are spread over fewer than ten atoms. The optical permittivity is from r²SCAN in VASP.", "check_against_measurements": {"summary": "Barriers for holes were compared with 18 photoemission values from three groups, mostly of simple oxides on GaN. A change of insulator within one group's values was 0.63 eV off, against 1.03 eV for predicting no change, but among the metal oxides alone it was hardly better than predicting no change. Barriers for electrons failed the same check (1.6 eV off, no better than no change), and oxynitrides, the interface's own dipole and the other properties are unchecked.", "properties": {"barrier for holes": {"bar": "missed, with an error in a change of 0.63 eV, where 0.5 was allowed and predicting no change gives 1.03", "least_change_taken_as_resolved": "0.65 eV"}}, "failed": {"barrier for electrons": "an error in a change of 1.63 eV, against a bar of 0.50 and 1.60 for predicting no change"}}, "known_limit": "Against 12 measured cases on GaN and SiC, ten of this method's conduction edges were within about 0.8 eV, as often high as low. MgO's was about 3 eV too low, and that of an oxide of Al and Ti 1.5 eV too high. So a change in the barrier for electrons between insulators was no better than predicting none.", "caveats": ["By our own rule, a cell is partly crystallised if its cations' strongest Bragg peak is over half a perfect crystal's. Glassy ones have 0.15 to 0.4 of it, and some lie between.", "The hybrid's gaps of these glasses can miss those of real films by about 2 eV either way. Silica's is 9.9 eV against a measured 8.9 (Afanas'ev and Stesmans, 2000), and MgO's barriers on GaN are 2.3 eV for holes and 0.1 for electrons, against a measured 1.2 and 2.8 (Supardan and colleagues, 2019)."], "quench_ps": 14.1, "partly_crystallised": false, "gap_ev": {"r2scan": 2.605, "hse06": 3.424, "dielectric_dependent_pbe0": 4.728, "dielectric_dependent_pbe0_with_vibrations": 4.523}, "cations": {"Ca": {"anions_around": 5.757, "median_bond_angstrom": 2.39}, "Si": {"anions_around": 3.938, "median_bond_angstrom": 1.656}}, "largest_force_left_ev_angstrom": 0.052, "structure_from_learned_potential": {"lattice_angstrom": [[12.087, 0.0, 0.0], [0.0, 12.087, 0.0], [0.0, 0.0, 12.087]], "sites_fractional": [["O", 0.6427, 0.8945, 0.8926], ["Si", 0.4356, 0.0916, 0.1559], ["O", 0.6795, 0.8586, 0.669], ["Ca", 0.4334, 0.6154, 0.8324], ["Ca", 0.1226, 0.3295, 0.4915], ["O", 0.919, 0.4249, 0.0254], ["Si", 0.6164, 0.359, 0.3942], ["Ca", 0.8438, 0.5293, 0.4841], ["Ca", 0.9675, 0.6997, 0.2078], ["O", 0.3507, 0.8874, 0.5827], ["O", 0.1447, 0.3289, 0.6815], ["Si", 0.6397, 0.7366, 0.6141], ["N", 0.3724, 0.514, 0.2836], ["O", 0.9705, 0.965, 0.9974], ["Ca", 0.7362, 0.7457, 0.0098], ["N", 0.131, 0.9748, 0.4922], ["O", 0.7229, 0.9501, 0.3376], ["Ca", 0.319, 0.5776, 0.1013], ["O", 0.7974, 0.9996, 0.7742], ["O", 0.4404, 0.0263, 0.7363], ["O", 0.5144, 0.0287, 0.5292], ["Si", 0.3975, 0.4642, 0.4131], ["O", 0.921, 0.0511, 0.4935], ["Ca", 0.3957, 0.7076, 0.564], ["O", 0.577, 0.2922, 0.6674], ["O", 0.7403, 0.1725, 0.5873], ["Ca", 0.544, 0.9032, 0.3793], ["Ca", 0.3805, 0.3167, 0.6025], ["O", 0.3903, 0.4542, 0.7303], ["Ca", 0.1944, 0.5783, 0.3386], ["O", 0.2205, 0.6771, 0.4931], ["Ca", 0.5727, 0.4957, 0.6451], ["Ca", 0.4839, 0.3774, 0.1978], ["O", 0.1335, 0.1632, 0.1079], ["N", 0.6358, 0.4503, 0.292], ["Ca", 0.6144, 0.0901, 0.6955], ["O", 0.5942, 0.4808, 0.8396], ["O", 0.8229, 0.7922, 0.8318], ["N", 0.7, 0.387, 0.5076], ["Si", 0.9266, 0.9479, 0.126], ["Ca", 0.165, 0.9874, 0.0825], ["O", 0.8363, 0.7653, 0.3439], ["Ca", 0.8847, 0.1567, 0.7107], ["O", 0.9134, 0.2958, 0.2513], ["Ca", 0.2447, 0.4088, 0.8368], ["O", 0.4919, 0.57, 0.0116], ["Ca", 0.978, 0.9095, 0.8175], ["Ca", 0.2007, 0.1584, 0.7312], ["Si", 0.9671, 0.3975, 0.3223], ["O", 0.2578, 0.6606, 0.9359], ["O", 0.9698, 0.8661, 0.6074], ["N", 0.8166, 0.8621, 0.1394], ["Ca", 0.9808, 0.4208, 0.7327], ["Ca", 0.2867, 0.2297, 0.0205], ["O", 0.3521, 0.0361, 0.0616], ["O", 0.7469, 0.2297, 0.0687], ["O", 0.2764, 0.6785, 0.7207], ["O", 0.9051, 0.2045, 0.8843], ["O", 0.2808, 0.4348, 0.4846], ["Ca", 0.4969, 0.0203, 0.9206], ["Si", 0.2122, 0.0854, 0.4776], ["O", 0.1399, 0.6322, 0.1723], ["Si", 0.752, 0.8359, 0.2632], ["O", 0.5458, 0.6798, 0.6907], ["N", 0.1728, 0.176, 0.3856], ["O", 0.6483, 0.2263, 0.35], ["Si", 0.8558, 0.537, 0.9762], ["Si", 0.6177, 0.2211, 0.0165], ["O", 0.3804, 0.2117, 0.1946], ["Ca", 0.9594, 0.2332, 0.0698], ["Ca", 0.772, 0.3396, 0.8839], ["Ca", 0.2094, 0.2867, 0.2359], ["N", 0.6268, 0.1719, 0.8832], ["O", 0.4533, 0.0196, 0.268], ["O", 0.9072, 0.515, 0.2965], ["Si", 0.0153, 0.989, 0.5695], ["O", 0.3185, 0.2365, 0.8437], ["N", 0.474, 0.3432, 0.425], ["Ca", 0.4946, 0.3145, 0.8345], ["Ca", 0.0295, 0.0568, 0.3207], ["Ca", 0.8117, 0.872, 0.4954], ["Ca", 0.4621, 0.158, 0.3962], ["O", 0.6323, 0.7764, 0.2435], ["N", 0.7214, 0.538, 0.0186], ["O", 0.9173, 0.6448, 0.0288], ["Si", 0.7038, 0.3003, 0.6159], ["O", 0.9429, 0.3586, 0.4519], ["N", 0.5581, 0.117, 0.0931], ["O", 0.0414, 0.0525, 0.6891], ["O", 0.8933, 0.0715, 0.1736], ["O", 0.8696, 0.5262, 0.8422], ["O", 0.2357, 0.4106, 0.0321], ["O", 0.0365, 0.9095, 0.1981], ["Ca", 0.0883, 0.5359, 0.0263], ["Ca", 0.186, 0.5439, 0.6139], ["Ca", 0.823, 0.2177, 0.4269], ["Ca", 0.9159, 0.6677, 0.7221], ["N", 0.5662, 0.3542, 0.0207], ["O", 0.1185, 0.5517, 0.813], ["O", 0.0974, 0.7707, 0.7989], ["O", 0.4696, 0.5557, 0.487], ["N", 0.314, 0.1158, 0.5675], ["O", 0.9923, 0.5474, 0.6027], ["O", 0.7532, 0.666, 0.5997], ["Ca", 0.7722, 0.4138, 0.1716], ["Ca", 0.7898, 0.0744, 0.9507], ["O", 0.5869, 0.7657, 0.4942], ["Si", 0.732, 0.8824, 0.7941], ["Ca", 0.1734, 0.813, 0.5987], ["Si", 0.4041, 0.0067, 0.6076], ["Ca", 0.5672, 0.6189, 0.3283], ["Ca", 0.7063, 0.1033, 0.2175], ["Si", 0.1864, 0.6716, 0.8231], ["Si", 0.5953, 0.4891, 0.9763], ["O", 0.1003, 0.4105, 0.3153], ["O", 0.8036, 0.3373, 0.701]]}, "structure_after_r2scan": {"lattice_angstrom": [[12.003, -0.202, -0.021], [-0.202, 12.025, 0.159], [-0.021, 0.159, 12.108]], "sites_fractional": [["O", 0.6401, 0.8898, 0.8911], ["Si", 0.4349, 0.0919, 0.1586], ["O", 0.6848, 0.8595, 0.6698], ["Ca", 0.4336, 0.6107, 0.8294], ["Ca", 0.1241, 0.3246, 0.4928], ["O", 0.9212, 0.4289, 0.0284], ["Si", 0.6168, 0.3604, 0.3941], ["Ca", 0.8456, 0.5294, 0.4805], ["Ca", 0.9645, 0.7002, 0.2057], ["O", 0.3469, 0.8865, 0.5803], ["O", 0.1406, 0.324, 0.6826], ["Si", 0.6401, 0.7394, 0.6148], ["N", 0.3689, 0.5109, 0.2803], ["O", 0.983, 0.9563, 0.997], ["Ca", 0.7324, 0.7413, 0.0084], ["N", 0.1263, 0.9758, 0.4901], ["O", 0.7279, 0.9504, 0.3299], ["Ca", 0.3222, 0.5807, 0.1002], ["O", 0.8017, 0.0011, 0.7818], ["O", 0.4382, 0.02, 0.7394], ["O", 0.5138, 0.0315, 0.5315], ["Si", 0.3983, 0.4652, 0.4113], ["O", 0.9167, 0.0529, 0.4934], ["Ca", 0.3959, 0.7101, 0.5606], ["O", 0.575, 0.292, 0.6685], ["O", 0.7407, 0.1746, 0.5959], ["Ca", 0.5445, 0.9105, 0.3781], ["Ca", 0.3812, 0.3154, 0.6019], ["O", 0.3873, 0.4505, 0.7309], ["Ca", 0.1954, 0.5815, 0.3364], ["O", 0.223, 0.6769, 0.4892], ["Ca", 0.5764, 0.498, 0.644], ["Ca", 0.4872, 0.3859, 0.1939], ["O", 0.1297, 0.1587, 0.1294], ["N", 0.6392, 0.4549, 0.2918], ["Ca", 0.6148, 0.0846, 0.7008], ["O", 0.5932, 0.4812, 0.8377], ["O", 0.8216, 0.7892, 0.8339], ["N", 0.7007, 0.388, 0.5075], ["Si", 0.9274, 0.9454, 0.1219], ["Ca", 0.1647, 0.9816, 0.0886], ["O", 0.8216, 0.7547, 0.3411], ["Ca", 0.8904, 0.1602, 0.7144], ["O", 0.9139, 0.2868, 0.2574], ["Ca", 0.2406, 0.4004, 0.8379], ["O", 0.4928, 0.5643, 0.0106], ["Ca", 0.9816, 0.9046, 0.8195], ["Ca", 0.2, 0.1511, 0.7331], ["Si", 0.9677, 0.3932, 0.3249], ["O", 0.258, 0.6611, 0.9336], ["O", 0.9631, 0.8631, 0.606], ["N", 0.8178, 0.8547, 0.1359], ["Ca", 0.9806, 0.4239, 0.7338], ["Ca", 0.2812, 0.2253, 0.0274], ["O", 0.3486, 0.0384, 0.0641], ["O", 0.7476, 0.2361, 0.0673], ["O", 0.2785, 0.6768, 0.7178], ["O", 0.9112, 0.2121, 0.8865], ["O", 0.2817, 0.4348, 0.485], ["Ca", 0.4956, 0.0148, 0.926], ["Si", 0.2122, 0.0862, 0.4792], ["O", 0.1416, 0.6387, 0.1704], ["Si", 0.7477, 0.8347, 0.2576], ["O", 0.5427, 0.6806, 0.6889], ["N", 0.1866, 0.1825, 0.3861], ["O", 0.646, 0.2286, 0.3511], ["Si", 0.858, 0.5397, 0.9755], ["Si", 0.6169, 0.2188, 0.0172], ["O", 0.3851, 0.2141, 0.1928], ["Ca", 0.9634, 0.2408, 0.0696], ["Ca", 0.7734, 0.3419, 0.8856], ["Ca", 0.2214, 0.3039, 0.2372], ["N", 0.6268, 0.1692, 0.8857], ["O", 0.4423, 0.019, 0.2727], ["O", 0.9091, 0.5098, 0.294], ["Si", 0.0112, 0.9887, 0.5673], ["O", 0.3133, 0.2304, 0.8505], ["N", 0.4734, 0.3453, 0.4254], ["Ca", 0.4924, 0.3099, 0.8344], ["Ca", 0.035, 0.0824, 0.3008], ["Ca", 0.8103, 0.8687, 0.4878], ["Ca", 0.4516, 0.1602, 0.3957], ["O", 0.622, 0.7835, 0.2378], ["N", 0.7227, 0.5351, 0.0165], ["O", 0.9201, 0.6484, 0.0276], ["Si", 0.7032, 0.302, 0.6185], ["O", 0.9434, 0.3566, 0.4553], ["N", 0.5605, 0.1121, 0.098], ["O", 0.0396, 0.05, 0.687], ["O", 0.8875, 0.0712, 0.1503], ["O", 0.8726, 0.5285, 0.8426], ["O", 0.2315, 0.4076, 0.039], ["O", 0.0317, 0.9158, 0.2058], ["Ca", 0.0907, 0.5426, 0.0255], ["Ca", 0.1883, 0.541, 0.6126], ["Ca", 0.8189, 0.2128, 0.4339], ["Ca", 0.9122, 0.6719, 0.7156], ["N", 0.5627, 0.3495, 0.0188], ["O", 0.1218, 0.5452, 0.8126], ["O", 0.0978, 0.7649, 0.7923], ["O", 0.4716, 0.5589, 0.4833], ["N", 0.3136, 0.1143, 0.5722], ["O", 0.9924, 0.5531, 0.6017], ["O", 0.7482, 0.6631, 0.6], ["Ca", 0.7743, 0.4138, 0.1731], ["Ca", 0.7928, 0.076, 0.9558], ["O", 0.5922, 0.7735, 0.4937], ["Si", 0.7338, 0.8815, 0.7964], ["Ca", 0.1684, 0.8099, 0.592], ["Si", 0.4027, 0.0056, 0.6098], ["Ca", 0.5802, 0.6248, 0.3342], ["Ca", 0.7117, 0.1117, 0.2182], ["Si", 0.1877, 0.6687, 0.819], ["Si", 0.5953, 0.4854, 0.9738], ["O", 0.1014, 0.4098, 0.3166], ["O", 0.8027, 0.3424, 0.7032]]}, "run_times": ["r²SCAN and HSE06 on the channel's crystal in our DFT code (4 atoms): 11 s on 16 vCPUs (Intel Xeon).", "melt, quench and vibrations of the glass with PET-MAD, 6 runs (116 atoms): 1,782 to 2,125 s each on 4 vCPUs (AMD EPYC).", "r²SCAN relaxation of the glass in our DFT code, 6 runs (116 atoms): 128 to 1,029 s each on 16 vCPUs (AMD EPYC, Intel Xeon).", "levels of the glass in our DFT code, once with HSE06 and twice with dielectric-dependent PBE0, 6 runs (116 atoms): 261 to 667 s each on 16 vCPUs (AMD EPYC, Intel Xeon).", "melt and quench of the insulator on the channel with PET-MAD, 10 runs (300 atoms): 845 to 1,968 s each on 16 vCPUs (AMD EPYC, Intel Xeon).", "r²SCAN relaxation of the stack in our DFT code, 10 runs (390 atoms): 412 to 1,618 s each on 16 vCPUs (AMD EPYC, Intel Xeon)."]}